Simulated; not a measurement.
{"formula": "CaAg2InF8", "space_group": "P2/m", "property": "relaxed structure and formation energy", "method": {"name": "r²SCAN", "program": "dft", "known_error": "On oxides and halides in our tests, it missed measured formation enthalpies by 0.07 eV per atom and volumes by 1% on average. Its competing phases and elements may have used one too. Put on one zero, their energies agreed within 0.13 meV per atom in nine of ten, but about one magnetic run in fifty ended in another state."}, "notes": ["The hull is built from a list of measured and predicted phases of these elements, in the same method. Most of those were relaxed by a learned potential and then loosely by DFT, which in a few left the potential's cell as it was.", "In our tests the cohesive energies of 22 transition metals missed by 0.4 eV per atom on average, and a compound carries its elements' errors in proportion.", "The states at the Fermi level are averaged over about 0.1 eV.", "A label such as F1 counts that element's sites, in the structure's order.", "The formation energy is relative to fcc Ag, fcc Ca, tetragonal In and F₂ molecules.", "Our list of phases has no other structure of this formula, so none was compared.", "Without a U, r²SCAN can turn an insulating oxide or halide with moments into a metal.", "r²SCAN can give a metal moments that are too large, or that the real one lacks, and can choose the wrong order."], "caution": "Some of these results are doubtful; see the notes after them.", "structure": {"cell": {"a": 5.508, "b": 3.916, "c": 7.415, "beta": 92.96}, "sites": [["Ag", "2m", 0.4986, 0, 0.7496], ["Ca", "1b", 0, 0.5, 0], ["In", "1f", 0, 0.5, 0.5], ["F", "2m", 0.2227, 0, 0.5126], ["F", "2m", 0.2465, 0, 0.0111], ["F", "2n", 0.2255, 0.5, 0.7415], ["F", "2n", 0.2329, 0.5, 0.28]], "relaxed_in": "r²SCAN", "before_relaxation": {"source": "a calculated one from the Alexandria database", "space_group": "P-1", "cell": {"a": 4.015, "b": 5.609, "c": 7.522, "alpha": 86.39, "beta": 89.93, "gamma": 88.94}, "sites": [["Ag", "2i", 0.4953, 0.5018, 0.7499], ["Ca", "1a", 0, 0, 0], ["In", "1b", 0, 0, 0.5], ["F", "2i", 0.021, 0.231, 0.7177], ["F", "2i", 0.023, 0.225, 0.2562], ["F", "2i", 0.4766, 0.7774, 0.5151], ["F", "2i", 0.4923, 0.7579, 0.0145]]}}, "values": {"formation_energy_eV_per_atom": -2.493, "energy_above_hull_meV_per_atom": 42, "cohesive_energy_eV_per_atom": 3.93, "band_gap_eV": 0.0, "states_at_fermi_level_per_eV_per_atom": 0.25, "unenhanced_sommerfeld_coefficient_mJ_per_K2_per_mol_of_atoms": 0.59, "density_g_per_cm3": 5.43, "volume_Å3_per_atom": 13.31, "magnetic_order": "ferromagnetic", "kind_of_order_is_decided_in_this_method": false, "net_moment_μB_per_formula_unit": 1.0, "dimensions_of_bonding": 3, "is_polar": false, "nearest_neighbours_Å": {"In–F": 2.13, "Ag–F": 2.2, "Ca–F": 2.34}, "neighbours": {"Ag": "8 F at 2.20 to 2.54 Å [AgF₈ cube]", "Ca": "8 F (2 at 2.34 and 6 at 2.38 Å) [CaF₈ cube]", "In": "8 F (4 at 2.13 and 4 at 2.31 Å) [InF₈ cube]", "F1": "2 Ag at 2.26 and 2.54 Å and 2 In at 2.31 Å", "F2": "2 Ag at 2.20 and 2.44 Å and 2 Ca at 2.38 Å", "F3 and F4": "1 In at 2.13 Å, 1 Ca at 2.34 to 2.38 Å and 2 Ag at 2.47 Å"}, "shortest_distances_of_other_pairs_Å": {"Ag–Ag": 3.7, "Ca–In": 3.71, "Ag–In": 3.78, "Ag–Ca": 3.79, "Ca–Ca": 3.92, "In–In": 3.92}, "lowest_mixture_of_other_formulas": [{"formula": "CaAgF4", "space_group": "I4/mcm", "share_of_atoms": 0.5, "formation_energy_eV_per_atom": -2.798, "structure_is_by_analogy": true}, {"formula": "Ag2InF5", "space_group": "Pnma", "share_of_atoms": 0.333, "formation_energy_eV_per_atom": -2.009, "structure_is_from": "Alexandria"}, {"formula": "InF3", "space_group": "R-3c", "share_of_atoms": 0.167, "formation_energy_eV_per_atom": -2.804, "structure_is_from": "the Materials Project"}], "energy_above_that_mixture_meV_per_atom": 42}, "notes_on_the_results": {"notes": ["DFT reaches this structure both by itself and after a learned potential has taken the relaxation's first steps. No distortion of lower symmetry was looked for, except any that an order of spins or orbitals brings, so the crystal may be unstable against one.", "The crystal's relaxation began in space group P-1 with 12 atoms in the primitive cell, and ended within 0.03 Å of the higher symmetry of space group P2/m.", "Through its 8 F, Ag shares edges with 4 Ag, 4 Ca and 4 In. Through its 8 F, Ca shares edges with 8 Ag, 2 Ca and 2 In. Through its 8 F, In shares edges with 8 Ag, 2 Ca and 2 In.", "The magnetic order is undecided, since the lowest states are too close to rank with confidence.", "Any gap is under 0.05 eV. Its Fermi level lies about 0.2 eV below a gap of about 2.3 eV, with 1 hole between them for every 12 atoms."]}, "run_times": {"relaxation_and_ground_state": ["The learned potential PET-MAD, first guess at the structure, which DFT may not use (12 atoms): 18 s on 4 vCPUs (AMD EPYC).", "r²SCAN single point, 2 runs (12 atoms, 60 k-points, spin-polarised): 16 to 17 s each on 4 vCPUs (AMD EPYC).", "r²SCAN single point, 23 runs (light settings): from 10 s (12 atoms, 168 k-points) to 30 s (48 atoms, 48 k-points, spin-polarised) on 16 vCPUs (AMD EPYC), summing to 6.1 min.", "r²SCAN relaxation, 11 runs: from 18 s (12 atoms, 96 k-points, spin-polarised, 6 steps) to 2.0 min (24 atoms, 126 k-points, spin-polarised, 8 steps) on 16 vCPUs (AMD EPYC), summing to 10 min.", "r²SCAN single point with band energies, 3 runs (12 atoms, 640 k-points, spin-polarised): from 30 s (bands at 29 k-points) to 47 s (bands at 679 k-points) on 16 vCPUs (AMD EPYC), summing to 1.9 min.", "Together these used 4.9 vCPU-hours."]}}